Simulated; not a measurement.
{"film": "Ni2Si", "face": "δ-Ni₂Si(100)", "precursor": "NiCl2", "co_reactants": ["SiH2Cl2"], "about": "A calculated cycle of thermal atomic layer deposition (ALD), in growth on one face of the film itself, so it says nothing of nucleation on another material. Its values are calculated, and use a measurement only where they say so. The precursor and the process may never have been tried, and volatility wasn't calculated. * marks an adsorbed species, (g) a gas and (s) a solid. Formulas show which atoms are joined, and no multiple bonds.", "caveat": "In rev-vdW-DF2's tests of this slab with Cl, CO and an adatom, a finer k-mesh than the energies' moved an energy of adsorption by up to 0.007 eV (0.5%), a wider cell (where the site was the same) by 0.009 eV (0.7%), and more held layers by 0.07 eV (5.0%), where the percentages are of those energies' mean size. The film is taken to be this form of the crystal, though it may grow in another, or be amorphous.", "series": ["Thermal ALD on δ-Ni₂Si(100) with SiH2Cl2, in which the metal's precursor changes", "Thermal ALD on δ-Ni₂Si(100) from NiCl2, in which the co-reactant changes", "Thermal ALD from NiCl2 and SiH2Cl2, in which the film or its face changes"], "conditions": "NiCl2 at 10 Pa for 2 s, then SiH2Cl2 at 100 Pa for 10 s, each followed by 5 s in vacuum. Single NiCl2 units are in equilibrium with larger molecules, which are taken to land as such units with no barrier.", "method": {"slab": "The slab was cut from the crystal at rev-vdW-DF2's lattice (a = 5.016, b = 3.715, c = 7.040 Å), and is 6.9 Å thick, with its lowest 44% of atoms held and Ni outermost. In rev-vdW-DF2 it had the lowest surface energy, by only 1 to 3%, of 57 endings of 9 low-index faces that aren't polar, each in its smallest cell, at chemical potentials midway between those of the film's equilibria with its two neighbouring solids.", "dft": "Plane-wave PAW DFT in our DFT code. Each adsorbed fragment and each step was calculated alone on a slab about 11 to 14 Å wide. Learned potentials proposed poses and paths, and rev-vdW-DF2 gave the structures and the adsorbates' harmonic vibrations. r²SCAN+rVV10, optB88-vdW and RPBE are single points on those. optB88-vdW is close kin to rev-vdW-DF2, so their agreement shows little. RPBE has no dispersion, and can leave a molecule unbound on those structures, which acts as a false barrier to its landing, so its kinetics means little for bulky precursors.", "network": "The steps were listed by rule: the loss of each ligand, the scissions of small fragments, chosen transfers of H and of ligands, and the ways to volatile products. A step outside that list may be faster. A metal complex or silane that any of our cycles doses is taken only in the pose in which it lands, even where a step makes it on the face. Some have a form that is lower by 0.2 to about 2 eV, so such a step can be far too slow.", "rates": "Harmonic transition-state theory, on the adsorbates' own modes less a saddle's lowest, with those under 50 cm⁻¹ raised to that, and ideal gases with their full entropy. There's no tunnelling, and equivalent paths count once. Diffusion and a molecule's landing in its adsorbed state are assumed to have no barrier. An atom joins or leaves a solid, with no barrier, as a bare adatom. On a flat face a lone one usually lies well above the solid, so the last ligand may leave more easily at a real step or island. A metal atom can also do so with one of the face's O, as at a kink, and in a further run with one halogen. Either can give etching, which may or may not be real. Where DFT's layers of a compound film's own elements, or of Al or Zn, gather into islands, atoms also pass straight between those and the solids, which can speed etching as well as growth, though a step's values are a lone adatom's. Other atoms first have to leave theirs.", "simulation": "Our own mean-field rate equations, with 15 sites a nm² and nothing fitted to measurements, ran from the clean face for up to 100 cycles. Residues can go on building up for thousands, so even a growth that isn't marked as still changing may later fall, or stop. By-products never return, one with a metal, Si or B but no C or H leaves no faster than its vapour pressure in that functional allows (where it isn't also a reactant, and the calculated solids and 100 Pa of O2 can make it up; RPBE's is often many powers of ten above the others', and can give false etching), and the face keeps its structure. In a cycle, residues stay on top and block the face, and a solid that their chemical potentials favour is only noted. The precursor was also run by itself, on the steps that all its cycles on this face share, and once more with its metal's carbides, nitrides, oxides and phosphides free to grow and one atomic layer of the film within reach. Any carbon of its own can also become graphite, with no barrier, in a third such run, and in no other. In those three its own O, and its N except on a nitride, are crowded as its other fragments are. No other solid has a surface of its own, so the model can miss the growth of an oxide that ends a real window. The cycles ended sooner only where they repeated exactly, or were very slow to integrate. Any others are marked as still changing if their deposit varied by over 5% plus 0.005 atoms a nm² in the last 30, unless they swing. A swing's mean can depend on the time steps. The metal and each calculated compound of the film's two elements can grow, with no barrier to nucleation or to mixing, though a bare metal atom reaches a compound only through its pure solid, and one atomic layer of the earlier film can react in each cycle, or in the whole of a reactant's run by itself. Many windows rest on that depth. Si or B that nothing takes up stays adsorbed, so its dose limits itself by assumption. Bare foreign adatoms that are under 1e-20 a site name no solid, unless the face also holds islands of them, or bare carbon chains.", "crowding": "A fragment's binding weakens as in DFT's layers of it, or of one with the same two or more atoms other than H, and steeply beyond the densest, which a small cell can make too sharp for a large ligand. Any other, and NH3, is raised by the layer's spreading pressure times its van der Waals footprint, and if it's volatile by at most its binding. Any attraction in DFT's layers is left out, unless single atoms gather into islands. A gas with a calculated vapour pressure counts as volatile above 1e-4 Pa, a sharp switch that can itself start or stop the growth. Only this cycle's own layers lend their curves, so another cycle on this face may crowd the same fragment differently. A molecule that may lie on top of the layer takes almost no room, so one that evaporates slowly can pile up past a layer. A metal complex's saddle is raised as its reactants are, and any other by the mean of its two sides. There are no hydrogen bonds between unlike species, so NH3 and H2O are hindered too much. In 5678 of our rev-vdW-DF2 calculations of a fragment or a saddle in a layer of another, made after this rule was chosen, the mean rise was 0.52 eV, and 0.80 eV by this rule, whose mean error was 0.50 eV (77% of the rises' mean size). 40% of those layers were of O, CO, Cl or F, and 75% on pure metals. A full layer can jam, since a step's products need their whole size in it, which can give a false lack of growth. Growth can be very sensitive to those sizes: making one residue 7% smaller cut one cycle's a hundredfold, and giving fragments that differ only in H their own sizes, in place of one, moved some onsets by over 200 K, in several functionals alike. The model also assumes that H crowds only H, that bare metal atoms crowd only each other, that a co-reactant's own O, N, halogen, Si, B, Al or Zn species crowd only each other (but for O beside a halide or oxide precursor), and that all the rest crowd each other. In DFT's layers those groups do crowd each other. The assumption stands in for a real layer's defects and for reactions on top of it, so the groups' amounts can add up to more than a real face holds. One further run has a single group."}, "checks_against_measurements": ["This model missed our pass mark against published processes (70% of each outcome right, and temperatures within 50 K, better than guessing their median and 75% in order). So did an earlier version, whose cases guided its changes. It ran at its own doses, on flat faces, and is fitted to no case, but wasn't built blind to any. Growth counted, self-limited or not, at any temperature that the paper tried, unless one foreign solid stayed favoured. The figures are rev-vdW-DF2's. Its new cases are too few for a pass. Of 6 processes that grew the metal, it grew it in 3, but all of those are just old cases with one more dose. In 6 that grew an oxide or a nitride, it grew no metal, but nothing else either. For 7 precursors, its temperatures of decomposition were a mean 219 K from the published ones (42% of the absolute temperature; +162 K with its sign), or 120 K (23%; +40 K) if their carbon can become graphite, against 85 K for guessing their median. Many of the published ones are only upper bounds, and one is disputed. On the old cases, which are no test of the changes, it grew the metal in 19 of the 24 that did (RPBE in 4, and rev-vdW-DF2 in 2 if every adsorbate crowds every other), and wrongly in 3 of the 11 that didn't. It was off by 78 K (16%; +58 K) in 18 lowest reported temperatures of growth, against 47 K for guessing, and by 267 K (50%; +255 K) in 8 of decomposition, or 126 K (24%; +37 K) with graphite, against 86 K. Temperatures outside 50 to 650 °C count as those ends, and without graphite 9 of the 15 precursors didn't decompose below 650 °C. Most of the processes that grew the metal burn the ligands of Ru, Rh or Ir, and none confirms the model's growth from a chloride, or of a silicide or an aluminide.", "Against the tabulated enthalpies of 26 whole reactions of 12 precursors (halides, carbonyls and RuO₄), for each molecule of precursor, the mean absolute error was 1.57 eV (47% of the mean size) in rev-vdW-DF2, 1.59 (47%) in r²SCAN+rVV10, 1.94 (57%) in optB88-vdW and 1.76 (52%) in RPBE. Every one was too far uphill in every method, so the methods' spread doesn't show this error. VASP repeated three of them in all but RPBE, and was a further 0.05 to 0.36 eV uphill (2% to 13% of the error). In rev-vdW-DF2, 93 differences between them of over 0.3 eV (5.1 on average) were 15% off, and 95% had the right sign. So rev-vdW-DF2 missed our pass mark (0.5 eV and 15%). For 3 that burn two precursors' ligands, the mean absolute error was 5.53 eV (8.9% of the mean size) in rev-vdW-DF2, 4.46 (7.1%) in r²SCAN+rVV10, 5.67 (9.1%) in optB88-vdW and 4.88 (7.8%) in RPBE. So rev-vdW-DF2 missed our pass mark (the same).", "Against 15 barriers of small molecules on Ru, Rh, Ir and NiAl, derived from measurements (three are those of functionals that match molecular beams, one of them RPBE), the mean absolute error was 0.41 eV (46% of the mean size) in rev-vdW-DF2, 0.50 (55%) in r²SCAN+rVV10, 0.35 (39%) in optB88-vdW and 0.16 (18%) in RPBE. On average rev-vdW-DF2 put the 7 from the gas 0.56 eV (77%) too low, the 5 splittings on the surface 0.29 eV (31%) too low and the 3 recombinations 0.28 eV (22%) too high. In rev-vdW-DF2, 29 differences between them of over 0.2 eV (0.87 on average) were 58% off, and 86% had the right sign. So rev-vdW-DF2 missed our pass mark (0.2 eV and 25%, with differences under 50% off and 85% right in sign). RPBE met it. Trends between faces are barely tested. No measured case had a halogen, a precursor or a large ligand, or was on Mo or a silicide.", "Against 9 binding energies of H, O and small molecules on Ru, Rh and Ir, derived from measurements, the mean absolute error was 0.33 eV (29% of the mean size) in rev-vdW-DF2, 0.49 (43%) in r²SCAN+rVV10, 0.33 (29%) in optB88-vdW and 0.29 (25%) in RPBE. In rev-vdW-DF2, all of them were too strong. RPBE's error is mostly that of NH₃ and two alkanes, which it binds too weakly or not at all. In rev-vdW-DF2, 7 differences between them of over 0.2 eV (0.61 on average) were 25% off, and 100% had the right sign. So rev-vdW-DF2 missed our pass mark (0.2 eV and 25%, with differences under 50% off and 85% right in sign). Trends between faces are barely tested. No measured case had a halogen, a precursor or a large ligand, or was on Mo or a compound."], "this_network": {"fragments": 23, "steps": {"with a saddle": 29, "dropped, since a fragment of theirs falls apart by itself": 1}, "layers": 7}, "how_steps_are_given": "Each functional's list is the reaction energy and the barrier (electronic, in eV), and log10 of the rate constant per second at 200, 300 and 400 °C. All are for the bare face, and count from reactants that lie apart, so crowding changes them. A rate is the constant times each reactant's coverage, and a landing's is for one site at its dose's pressure. The bonds and the prefactor are rev-vdW-DF2's, and the prefactor goes with the electronic barrier at 300 °C. The lists of fastest steps rank only scissions, chosen transfers and desorption, and not additions or most other reverse steps, which may be faster.", "cycle": {"simulation": "rev-vdW-DF2's at 125 °C", "outcome": "self-limited growth, off the film's composition; a dose converts or removes nearly all of the main solid within reach, so the amounts may depend on that assumed depth", "its last cycle's balance for each Ni atom, to two figures, without traces but with side reactions, which an endless supply of gas can make huge": "0.49 [NiCl2]2(g) + 57 SiH2Cl2(g) → NiSi2(s) + 0.21 SiCl4(g) + 5.5 SiHCl3(g) + 49 SiCl2(g) + 54 H2(g)", "doubt": "For its gases to leave at 125 °C, the model's crowding has to weaken their binding: SiCl2's by at least 1.2 eV. On a real face they may stay, or react in another way.", "route": "One closed route along that cycle's net flows, for one unit of NiSi2. Others run beside it, so its net reaction needn't be the balance.", "net": {"reaction": "1/2 [NiCl2]2(g) + 8 SiH2Cl2(g) → NiSi2(s) + 6 SiHCl3(g) + 5 H2(g)", "electronic energy, and free energy at 200, 300 and 400 °C with each gas at 1 bar, in eV": {"rev-vdW-DF2": [-4.12, -4.95, -5.08, -5.23], "r²SCAN+rVV10": [-3.86, -4.7, -4.83, -4.98], "optB88-vdW": [-3.68, -4.51, -4.65, -4.79], "RPBE": [-3.04, -3.87, -4.0, -4.15]}, "agreement": "The functionals agree on the sign at 300 °C, where they differ by up to 1.08 eV, or 23% of its mean size.", "by_other_methods": {"about": "Enthalpy at 298 K, partly from measurement. The gases and the solid's free atoms are in each method, in Gaussians, with rev-vdW-DF2's vibrations. The atoms condense by their elements' measured enthalpies of sublimation (CRC Handbook, 2000), and a compound forms from its elements in rev-vdW-DF2. It has no spin–orbit coupling, whose lowering of a heavy atom would put deposition further downhill. No rate or simulation uses it. Against the tabulated enthalpies of 12 reductions of gaseous halides and oxides by H₂, the mean absolute error was 0.46 eV (20% of the mean size) in ωB97M-V, 0.55 (23%) in ωB97M(2) and 0.35 (15%) in CCSD(T). So ωB97M-V missed our pass mark (0.5 eV and 15%). On the 26 reactions by which the slabs' methods were checked, the mean absolute error was 0.72 eV (21% of the mean size) in ωB97M-V, 0.85 (25%) in ωB97M(2) and 0.32 (9.4%) in CCSD(T). On the 3 that burn ligands, the mean absolute error was 1.68 eV (2.7% of the mean size) in ωB97M-V, 1.68 (2.7%) in ωB97M(2) and 0.32 (2.1%) in CCSD(T) (on the 1 that gave a value). No scored case had Rh or Ir. The double hybrid ωB97M(2) can break down on Ni and Co complexes: it gives 4.0 eV for Ni(CO)4 → Ni + 4 CO, over twice CCSD(T)'s 1.9. No scored case had Co.", "enthalpy_at_25_°C_eV": {"ωB97M-V": -3.77, "ωB97M(2)": -3.59}}}, "doses": [{"dose": "NiCl2", "sum": "1/2 [NiCl2]2(g) → NiCl2*", "steps": [{"step": "[NiCl2]2(g) → 2 NiCl2*", "times": "1/2", "rev-vdW-DF2": [-6.69, 0.0, 3.5, 2.4, 1.1], "r²SCAN+rVV10": [0.0], "optB88-vdW": [-6.52, 0.0, 3.4, 2.2, 0.9], "RPBE": [-4.82, 0.0, 0.0, -1.1, -2.0]}]}, {"dose": "SiH2Cl2", "sum": "NiCl2* + 8 SiH2Cl2(g) → NiSi2(s) + 6 SiHCl3(g) + 5 H2(g)", "steps": [{"step": "SiH2Cl2(g) → SiH2Cl2*", "times": "8", "rev-vdW-DF2": [-1.85, 0.0, 4.9, 4.9, 4.8], "r²SCAN+rVV10": [-2.15, 0.0, 4.9, 4.9, 4.8], "optB88-vdW": [-1.72, 0.0, 4.9, 4.9, 4.8], "RPBE": [-1.02, 0.0, 4.9, 4.9, 4.8]}, {"step": "SiH2Cl2* → SiHCl2* + H*, with no saddle by assumption", "times": "8", "note": "Many starts of SiH2Cl2* fell apart as they relaxed on the learned potential PET-MAD, so the simulation lets it split and rejoin with no saddle, beside any path that has one. DFT didn't test that.", "reaction_energy_eV": {"rev-vdW-DF2": -0.21, "r²SCAN+rVV10": -0.29, "optB88-vdW": -0.08, "RPBE": -0.07}}, {"step": "SiHCl2* → SiHCl* + Cl*", "times": "2", "rev-vdW-DF2": [-0.06, 0.22, 10.5, 10.9, 11.2], "r²SCAN+rVV10": [-0.02, 0.26, 10.1, 10.5, 10.9], "optB88-vdW": [-0.06, 0.24, 10.3, 10.7, 11.0], "RPBE": [-0.05, 0.22, 10.5, 10.9, 11.2], "bonds_at_the_saddle": "Cl–Si 2.51 Å", "log10_prefactor": 12.8}, {"step": "SiHCl2* → SiCl2* + H*", "times": "6", "rev-vdW-DF2": [0.21, 0.25, 11.1, 11.5, 11.8], "r²SCAN+rVV10": [0.3, 0.3, 10.5, 11.1, 11.4], "optB88-vdW": [0.22, 0.27, 10.9, 11.3, 11.7], "RPBE": [0.19, 0.25, 11.1, 11.5, 11.9], "bonds_at_the_saddle": "Si–H 2.29 Å", "log10_prefactor": 13.7}, {"step": "NiCl2* → NiCl* + Cl*", "rev-vdW-DF2": [-0.18, 0.22, 10.5, 10.9, 11.2], "r²SCAN+rVV10": [-0.25, 0.22, 10.4, 10.8, 11.1], "optB88-vdW": [-0.13, 0.24, 10.2, 10.7, 11.0], "RPBE": [-0.12, 0.22, 10.4, 10.8, 11.1], "bonds_at_the_saddle": "Ni–Cl 2.87 Å", "log10_prefactor": 12.8}, {"step": "SiHCl* → SiCl* + H*", "times": "2", "rev-vdW-DF2": [0.13, 0.24, 11.1, 11.5, 11.8], "r²SCAN+rVV10": [0.31, 0.31, 10.4, 11.0, 11.4], "optB88-vdW": [0.12, 0.28, 10.7, 11.2, 11.5], "RPBE": [-0.11, 0.21, 11.4, 11.8, 12.0], "bonds_at_the_saddle": "Si–H 2.22 Å", "log10_prefactor": 13.6}, {"step": "SiCl* → Cl* + Si*", "times": "2", "rev-vdW-DF2": [-0.21, 0.32, 8.9, 9.5, 9.9], "r²SCAN+rVV10": [-0.26, 0.32, 9.0, 9.6, 10.0], "optB88-vdW": [-0.17, 0.35, 8.6, 9.2, 9.7], "RPBE": [0.03, 0.52, 6.8, 7.8, 8.4], "bonds_at_the_saddle": "Si–Cl 2.28 Å", "log10_prefactor": 12.3}, {"step": "NiCl* → Ni* + Cl*", "rev-vdW-DF2": [0.12, 0.25, 9.9, 10.3, 10.7], "r²SCAN+rVV10": [0.23, 0.35, 8.9, 9.5, 10.0], "optB88-vdW": [0.05, 0.2, 10.4, 10.8, 11.1], "RPBE": [0.07, 0.21, 10.3, 10.7, 11.0], "bonds_at_the_saddle": "Ni–Cl 3.02 Å", "log10_prefactor": 12.6}, {"step": "SiCl2* + Cl* → SiCl3*", "times": "6", "rev-vdW-DF2": [0.22, 0.44, 7.8, 8.7, 9.2], "r²SCAN+rVV10": [0.31, 0.43, 7.9, 8.7, 9.3], "optB88-vdW": [0.08, 0.44, 7.7, 8.6, 9.2], "RPBE": [0.03, 0.42, 8.0, 8.8, 9.3], "bonds_at_the_saddle": "Si–Cl 2.92 Å", "log10_prefactor": 12.5}, {"step": "SiCl3* + H* → SiHCl3*, with no saddle by assumption", "times": "6", "note": "Many starts of SiHCl3* fell apart as they relaxed on the learned potential PET-MAD, so the simulation lets it split and rejoin with no saddle, beside any path that has one. DFT didn't test that.", "reaction_energy_eV": {"rev-vdW-DF2": 0.25, "r²SCAN+rVV10": 0.22, "optB88-vdW": 0.24, "RPBE": 0.23}}, {"step": "SiHCl3* → SiHCl3(g)", "times": "6", "rev-vdW-DF2": [1.57, 1.57, 0.3, 3.1, 5.0], "r²SCAN+rVV10": [1.81, 1.81, -2.3, 1.0, 3.2], "optB88-vdW": [1.52, 1.52, 0.9, 5.4], "RPBE": [0.62, 0.62, 10.4, 11.4, 12.1], "log10_prefactor": 16.9}, {"step": "2 H* → H2*", "times": "5", "rev-vdW-DF2": [-0.04, 0.4, 9.3, 10.1, 10.7], "r²SCAN+rVV10": [-0.05, 0.37, 9.7, 10.4, 10.9], "optB88-vdW": [-0.09, 0.4, 9.4, 10.2, 10.7], "RPBE": [-0.01, 0.47, 8.7, 9.6, 10.2], "bonds_at_the_saddle": "H–H 1.59 Å", "log10_prefactor": 13.7}, {"step": "H2* → H2(g)", "times": "5", "rev-vdW-DF2": [0.58, 0.58, 9.0, 9.9, 10.6], "r²SCAN+rVV10": [0.73, 0.73, 7.4, 8.6, 9.5], "optB88-vdW": [0.52, 0.52, 9.7, 10.5, 11.1], "RPBE": [0.37, 0.37, 11.2, 11.7, 12.1], "log10_prefactor": 15.0}, {"step": "Ni* → Ni(s)", "reaction_energy_eV": {"rev-vdW-DF2": -0.06, "r²SCAN+rVV10": -0.2, "optB88-vdW": -0.02, "RPBE": 0.08}}, {"step": "1/2 Ni(s) + Si* → 1/2 NiSi2(s)", "times": "2", "reaction_energy_eV": {"rev-vdW-DF2": -0.05, "r²SCAN+rVV10": -0.16, "optB88-vdW": -0.03, "RPBE": 0.04}}]}]}, "competing_reactions": {"fastest_steps_of_each_reactant_and_ligand": {"NiCl2*": [{"step": "NiCl2* → NiCl* + Cl*", "values": "as above"}, {"step": "NiCl2* + Si* → NiCl* + SiCl*", "note": "Its top is the highest of several saddles.", "rev-vdW-DF2": [0.03, 0.25, 10.1, 10.5, 10.9], "r²SCAN+rVV10": [0.01, 0.23, 10.2, 10.6, 10.9], "optB88-vdW": [0.05, 0.25, 10.0, 10.5, 10.8], "RPBE": [-0.15, 0.32, 9.3, 9.9, 10.3], "bonds_at_the_saddle": "Ni–Cl 2.33 Å, Cl–Si 2.99 Å", "log10_prefactor": 12.7}, {"step": "NiCl2* + SiH3* → NiCl* + SiH3Cl*", "note": "In DFT further bonds parted beyond its top.", "rev-vdW-DF2": [0.38, 1.07, 1.6, 3.7, 5.1], "r²SCAN+rVV10": [0.45, 1.25, -0.3, 2.0, 3.7], "optB88-vdW": [0.33, 0.92, 3.2, 5.0, 6.2], "RPBE": [0.31, 0.96, 4.6, 5.9], "bonds_at_the_saddle": "Ni–Cl 2.94 Å, Cl–Si 2.52 Å", "log10_prefactor": 13.0}, {"step": "NiCl2* → NiCl2(g)", "rev-vdW-DF2": [3.88, 3.88, -23.6, -16.5, -11.6], "r²SCAN+rVV10": [3.69, 3.69, -21.6, -14.9, -10.2], "optB88-vdW": [3.79, 3.79, -22.5, -15.7, -10.9], "RPBE": [2.74, 2.74, -11.5, -6.5, -3.1], "log10_prefactor": 17.6}], "SiH2Cl2*": [{"step": "SiH2Cl2* → SiHCl2* + H*", "rev-vdW-DF2": [-0.21, 0.05, 12.6, 12.6, 12.7], "r²SCAN+rVV10": [-0.29, 0.08, 12.3, 12.4, 12.5], "optB88-vdW": [-0.08, 0.08, 12.3, 12.4, 12.5], "RPBE": [-0.07, 0.08, 12.3, 12.4, 12.5], "bonds_at_the_saddle": "Si–H 2.07 Å", "log10_prefactor": 13.1}, {"step": "SiH2Cl2* → SiH2Cl* + Cl*", "rev-vdW-DF2": [-0.55, 0.57, 6.9, 7.9, 8.6], "r²SCAN+rVV10": [-0.66, 0.66, 5.9, 7.1, 8.0], "optB88-vdW": [-0.45, 0.6, 6.6, 7.6, 8.4], "RPBE": [-0.37, 0.69, 5.6, 6.8, 7.7], "bonds_at_the_saddle": "Cl–Si 2.90 Å", "log10_prefactor": 12.9}, {"step": "SiH2Cl2* → SiH2Cl2(g)", "rev-vdW-DF2": [1.85, 1.85, 0.7, 3.0], "r²SCAN+rVV10": [2.15, 2.15, -5.9, -2.0, 0.7], "optB88-vdW": [1.72, 1.72, 1.7, 3.9], "RPBE": [1.02, 1.02, 6.1, 7.9, 9.2], "log10_prefactor": 16.9}]}, "the_precursor_alone": {"about": "One dose and purge of the precursor on the clean face at 400 °C, in rev-vdW-DF2's simulation.", "gases_given_off_less_taken_up_per_nm2": {"NiCl2(g)": -29, "Cl2(g)": 16, "SiCl4(g)": 5.0, "[NiCl2]2(g)": -0.12}, "left_on_each_nm2": {"Ni*": 3.8, "NiCl2*": 3.4, "Cl*": 0.57, "NiCl*": 0.13}, "doubt": "For its gases to leave at 400 °C, the model's crowding has to weaken their binding: Cl2's by at least 2.0 eV. On a real face they may stay, or react in another way.", "one_of_its_routes": "NiCl2(g) → Ni(s) + Cl2(g)", "steps": [{"step": "NiCl2(g) → NiCl2*", "rev-vdW-DF2": [-3.88, 0.0, 3.4, 3.8, 3.8], "r²SCAN+rVV10": [-3.69, 0.0, 3.2, 3.8, 3.8], "optB88-vdW": [-3.79, 0.0, 3.5, 3.8, 3.8], "RPBE": [-2.74, 0.0, 3.9, 3.8, 3.8]}, {"step": "NiCl2* → NiCl* + Cl*", "values": "as above"}, {"step": "NiCl* → Ni* + Cl*", "values": "as above"}, {"step": "2 Cl* → Cl2(g)", "note": "No minimum was found for Cl2*, whose pieces stand for it.", "rev-vdW-DF2": [4.29, 4.29, -29.4, -21.6, -16.1], "r²SCAN+rVV10": [4.76, 4.76, -34.3, -25.7, -19.6], "optB88-vdW": [4.29, 4.29, -29.3, -21.5, -16.0], "RPBE": [3.57, 3.57, -21.7, -15.2, -10.7], "log10_prefactor": 16.2}, {"step": "Ni* → Ni(s)", "values": "as above"}]}, "by_thermodynamics": {"about": "Each reactant's most favourable overall reaction by itself or with the film, whatever its rate, among the calculated solids and this network's gases, by rev-vdW-DF2's free energy at 300 °C.", "NiCl2": {"reaction": "55/14 Ni2Si(s) + NiCl2(g) → 2/7 Ni31Si12(s) + 1/2 SiCl4(g)", "electronic energy, and free energy at 200, 300 and 400 °C with each gas at 1 bar, in eV": {"rev-vdW-DF2": [-2.46, -1.95, -1.85, -1.75], "r²SCAN+rVV10": [-2.12, -1.62, -1.51, -1.41], "optB88-vdW": [-2.48, -1.97, -1.86, -1.76], "RPBE": [-1.92, -1.41, -1.31, -1.21]}, "agreement": "The functionals agree on the sign at 300 °C, where they differ by up to 0.55 eV, or 34% of its mean size."}, "SiH2Cl2": {"reaction": "1/2 Ni2Si(s) + SiH2Cl2(g) → NiSi(s) + 1/2 SiCl4(g) + H2(g)", "electronic energy, and free energy at 200, 300 and 400 °C with each gas at 1 bar, in eV": {"rev-vdW-DF2": [-0.29, -0.46, -0.48, -0.51], "r²SCAN+rVV10": [-0.25, -0.42, -0.45, -0.48], "optB88-vdW": [-0.22, -0.4, -0.42, -0.45], "RPBE": [-0.11, -0.28, -0.31, -0.34]}, "agreement": "The functionals agree on the sign at 300 °C, where they differ by up to 0.17 eV, or 41% of its mean size."}}, "decomposition_in_the_gas": {"method": "Single points in Gaussian bases in our DFT code, on PBE0-D3(BJ) structures, for the single steps that a search with the learned potential OrbMol-v2 found likeliest. Saddles have transition-state theory's rates, and bonds that break without one a ceiling, from rejoining at every collision. The rates are for 10 Pa of the vapour in 100 Pa of N2, and are forward ones alone, so less is lost where the products rejoin. Surfaces, chains and routes of several steps aren't counted, and can be far faster. Against 5 measured rates of silanes' and aluminium alkyls' eliminations at high pressure, the rates were off by a mean factor of 18.1 in ωB97M-V, 19.8 in PBE0-D3(BJ) and 86.0 in r²SCAN-D4. As free-energy barriers, in ωB97M-V, 8 differences between them of over 0.2 eV (0.68 on average) were 29% off, and 100% had the right sign. So ωB97M-V missed our pass mark (tenfold, with differences under 50% off and 85% right in sign). No transition metal's rate was checked, nor the slowing at low pressure. These rates aren't in the simulation.", "NiCl2": {"fastest_at_400_°C": "NiCl2 → NiCl + Cl", "doubts": ["These are the rates of the route through single NiCl2 alone, and neither the vapour's rate nor a ceiling on it: at 300 °C it's mostly oligomers, which may decompose far faster by themselves."], "log10 of the calculated channels' forward rate per second at 200, 300 and 400 °C": {"ωB97M-V": [-29.8, -21.9, -16.8], "PBE0-D3(BJ)": [-31.4, -23.2, -17.9], "r²SCAN-D4": [-35.1, -26.2, -20.6], "ωB97M(2)": [-28.6, -20.9, -16.0], "CCSD(T)": [-32.5, -24.1, -18.7]}, "notes_on_the_results": {"doubts": ["The splitting of Ni2Cl4 isn't counted as decomposition. In ωB97M-V, under 0.1% of the formula units in 10 Pa are single NiCl2 at 100 °C, and 96.7% at 400 °C. The total lacks their reactions with each other, and the oligomers' own channels."]}}, "SiH2Cl2": {"fastest_at_400_°C": "SiH2Cl2 → SiHCl + HCl", "log10 of the calculated channels' forward rate per second at 200, 300 and 400 °C": {"ωB97M-V": [-18.9, -13.3, -9.4], "PBE0-D3(BJ)": [-17.4, -12.1, -8.4], "r²SCAN-D4": [-18.2, -12.7, -8.9], "ωB97M(2)": [-19.7, -14.0, -10.0], "CCSD(T)": [-19.3, -13.6, -9.7]}}}}, "simulated_growth": {"about": "Simulated every 25 °C. Growth is the metal's atoms a nm² in the last cycle, and counts from 0.15. It's unlimited, as in chemical vapour deposition, if it's over 30 or if a dose of the precursor by itself still deposits over a quarter as much after 200 to 1,900 s of it, on the shared steps, which lack any traps or routes that this cycle's add. That deposit may then still be changing, by tenfold or more. What one reactant deposits otherwise is named at about that share, and etching is a net loss of the metal. Such rates assume an endless supply of gas. Self-limited growth needn't be saturated, since the cycle may clear the residues that stop a reactant by itself. A window is where growth is self-limited, the metal's share of the deposit is within 9 at.% of the film's, the precursor doesn't go on depositing with its residues, and no foreign solid is named. One is named only if it's favoured at the end of every dose (in unlimited growth, of the precursor's), among the elements and the incomplete set of compounds, nearly all binary, that were calculated. The face also has to hold over one atom a nm² of each of its foreign elements, even if only in whole ligands, so a solid may be favoured within a window too. Of several, the one that gains most for each of its atoms is named, though another may be more stable. All four functionals put every checked deposition from a halide, a carbonyl or RuO4 too far uphill, by about half of its enthalpy's mean size, so a lack of growth, or etching, may be false even where they agree.", "doubt": "For this halide the functionals may err downhill. rev-vdW-DF2's enthalpy of NiCl2(g) → Ni(s) + Cl2(g) at 25 °C is 0.29 eV, 63% under CCSD(T)'s 0.78 (which uses the metal's measured sublimation), and optB88-vdW's is near it. So their growth, above all by the precursor alone, may be false or begin too cold. Any metal from the precursor by itself grows at this compound face's rates, though it would soon cover the face, so such growth may be false. In rev-vdW-DF2 NiCl2's dose is over 10,000 times its vapour pressure at 50 to 275 °C, so it would probably just condense there. The model doesn't let it, so any growth there may be false. Growth counts as self-limited at 400 to 650 °C in RPBE, though it's unlimited at a lower temperature. Only thresholds tell the two apart, so it may still rise in step with the dose. In rev-vdW-DF2 at 50 to 400 °C a dose converts or removes nearly all of the main solid in the one layer within reach, so with a deeper reach it might go on. Near or below the simulated amounts of Cl* and Si*, DFT's layers rebuild the face or react, so their saturation is unsure, and a real face may go on reacting.", "rev-vdW-DF2": {"outcomes": {"50 to 200 °C": "self-limited growth, off the film's composition; a dose converts or removes nearly all of the main solid within reach, so the amounts may depend on that assumed depth", "225 to 300 °C": "unlimited growth, off the film's composition, with solid NiCl2 favoured; a dose converts or removes nearly all of the main solid within reach, so the amounts may depend on that assumed depth", "325 to 650 °C": "unlimited growth, off the film's composition; a dose converts or removes nearly all of the main solid within reach, so the amounts may depend on that assumed depth"}, "°C": [100, 150, 200, 250, 300, 350, 400], "Ni in a cycle": [11, 25, 30, 34, 54, 56, 61], "Si in a cycle": [22, 50, 59, 68, 110, 110, 120], "Ni from the precursor alone": [0, 0.089, 0.76, 3.0, 6.7, 11, 16]}, "r²SCAN+rVV10": {"outcomes": {"50 to 150 °C": "self-limited growth, off the film's composition; a dose converts or removes nearly all of the main solid within reach, so the amounts may depend on that assumed depth", "175 to 300 °C": "unlimited growth, off the film's composition, with solid NiCl2 favoured; a dose converts or removes nearly all of the main solid within reach, so the amounts may depend on that assumed depth", "325 to 650 °C": "unlimited growth, off the film's composition; a dose converts or removes nearly all of the main solid within reach, so the amounts may depend on that assumed depth"}, "°C": [100, 150, 200, 250, 300, 350, 400], "Ni in a cycle": [20, 29, 30, 31, 49, 52, 52], "Si in a cycle": [40, 57, 61, 63, 98, 100, 100], "Ni from the precursor alone": [0, 0, 0.02, 0, 0, 0, 0]}, "optB88-vdW": {"outcomes": {"50 to 200 °C": "self-limited growth, off the film's composition; a dose converts or removes nearly all of the main solid within reach, so the amounts may depend on that assumed depth", "225 to 300 °C": "unlimited growth, off the film's composition, with solid NiCl2 favoured; a dose converts or removes nearly all of the main solid within reach, so the amounts may depend on that assumed depth", "325 to 650 °C": "unlimited growth, off the film's composition; a dose converts or removes nearly all of the main solid within reach, so the amounts may depend on that assumed depth"}, "°C": [100, 150, 200, 250, 300, 350, 400], "Ni in a cycle": [13, 24, 27, 42, 46, 46, 47], "Si in a cycle": [26, 48, 54, 84, 91, 92, 93], "Ni from the precursor alone": [0, 0.03, 0.068, 0.3, 0.74, 2.4]}, "RPBE": {"outcomes": {"50 to 300 °C": "self-limited growth, off the film's composition; a dose converts or removes nearly all of the main solid within reach, so the amounts may depend on that assumed depth", "325 to 375 °C": "unlimited growth, off the film's composition; a dose converts or removes nearly all of the main solid within reach, so the amounts may depend on that assumed depth", "400 to 650 °C": "self-limited growth, off the film's composition; a dose converts or removes nearly all of the main solid within reach, so the amounts may depend on that assumed depth"}, "°C": [100, 150, 200, 250, 300, 350, 400], "Ni in a cycle": [11, 14, 19, 20, 25, 34, 30], "Si in a cycle": [11, 14, 20, 26, 39, 48, 43], "Ni from the precursor alone": [0, 0, 0, 0, 0, 0, 0]}, "rev-vdW-DF2, if every adsorbate crowds every other": {"50 to 150 °C": "no growth of Ni2Si, with solid NiCl2 favoured", "175 °C": "unlimited growth, off the film's composition, with solid NiCl2 favoured", "200 to 275 °C": "self-limited growth, off the film's composition; a dose converts or removes nearly all of the main solid within reach, so the amounts may depend on that assumed depth", "300 °C": "unlimited growth, off the film's composition, with solid NiCl2 favoured; a dose converts or removes nearly all of the main solid within reach, so the amounts may depend on that assumed depth", "325 to 650 °C": "unlimited growth, off the film's composition; a dose converts or removes nearly all of the main solid within reach, so the amounts may depend on that assumed depth"}, "rev-vdW-DF2, if a metal atom can join or leave the film with one halogen, as at a kink": {"50 to 200 °C": "self-limited growth, off the film's composition; a dose converts or removes nearly all of the main solid within reach, so the amounts may depend on that assumed depth", "225 to 300 °C": "unlimited growth, off the film's composition, with solid NiCl2 favoured; a dose converts or removes nearly all of the main solid within reach, so the amounts may depend on that assumed depth", "325 to 650 °C": "unlimited growth, off the film's composition; a dose converts or removes nearly all of the main solid within reach, so the amounts may depend on that assumed depth"}}, "one_simulated_cycle": {"about": "Cycle 100 of rev-vdW-DF2's simulation at 125 °C, on each nm². Only the largest amounts are given.", "doses": [{"dose": "NiCl2", "gases_given_off_less_taken_up": {"[NiCl2]2(g)": -9.1, "SiCl2(g)": 7.2, "SiCl4(g)": 4.0, "NiCl2(g)": -0.18}, "left_after_its_purge": {"NiCl2*": 3.3, "SiCl3*": 3.3, "Cl*": 1.0}, "change_in_solids": {"NiSi2(s)": -5.0, "Ni3Si(s)": 0.82, "Ni31Si12(s)": 0.56, "Ni2Si(s)": 0.14}}, {"dose": "SiH2Cl2", "gases_given_off_less_taken_up": {"SiH2Cl2(g)": -1000, "H2(g)": 1000, "SiCl2(g)": 900, "SiHCl3(g)": 100, "HCl(g)": 0.45}, "left_after_its_purge": {"Si*": 9.1, "Cl*": 7.7, "SiCl*": 3.0}, "change_in_solids": {"NiSi2(s)": 24, "Ni3Si(s)": -0.82, "Ni31Si12(s)": -0.56, "Ni2Si(s)": -0.14}}]}, "simulated_window_up_to_400_°C": {"rev-vdW-DF2": "none", "r²SCAN+rVV10": "none", "optB88-vdW": "none", "RPBE": "none", "agreement": "No functional has one.", "rev-vdW-DF2, if every adsorbate crowds every other": "none", "rev-vdW-DF2, if a metal atom can join or leave the film with one halogen, as at a kink": "none", "self-limited growth, without the window's other conditions": {"rev-vdW-DF2": "50 to 200 °C", "r²SCAN+rVV10": "50 to 150 °C", "optB88-vdW": "50 to 200 °C", "RPBE": "50 to 300 and 400 °C"}}}